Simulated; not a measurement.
{"formula": "MgHf3Co8", "space_group": "P3m1", "property": "plasma frequency and Fermi velocity", "method": {"name": "r²SCAN", "program": "The DFT code and BoltzTraP2 26.3.1", "known_error": "In our tests on 28 metals, its plasma frequencies missed the measured ones by 13% in the median and were mostly too high, most of all in the magnets Fe and FeSn, at 1.7 and 2.6 times the measured."}, "notes": ["BoltzTraP2 interpolated the bands from 419 irreducible k-points. The sums over the Fermi surface are at 300 K, without spin–orbit coupling. The plasma frequency is Drude's, unscreened. All electrons are taken to have one mean free path λ, which isn't calculated. Correlations that make electrons heavier are left out.", "These are the figures of the magnetic order that is given, and can change much with that order.", "The remaining notes are on the crystal's structure and ground state.", "r²SCAN puts the magnetic metals Cr, Fe and Co too low in energy beside many of their compounds, so one that has been made can seem unstable, most of all where that element is among its competing phases.", "r²SCAN can give a metal moments that are too large, or that the real one lacks, and can choose the wrong order."], "values": {"plasma_frequency_eV": 2.91, "rms_fermi_velocity_1e5_m_per_s": 2.07, "resistivity_times_mean_free_path_1e-16_ohm_m2": 14.3, "lowest_plasma_frequency_eV": 2.74, "highest_plasma_frequency_eV": 2.99, "resistivity_times_mean_free_path_along_best_axis_1e-16_ohm_m2": 13.9, "resistivity_times_mean_free_path_along_worst_axis_1e-16_ohm_m2": 15.1, "spin_polarisation_of_current_percent": 36}, "structure": {"cell": {"a": 4.831, "c": 8.012}, "sites": [["Mg", "1a", 0, 0, 0], ["Hf", "1a", 0, 0, 0.3673], ["Hf", "1b", "1/3", "2/3", 0.508], ["Hf", "1b", "1/3", "2/3", 0.8858], ["Co", "1c", "2/3", "1/3", 0.4458], ["Co", "1c", "2/3", "1/3", 0.941], ["Co", "3d", 0.4987, 0.5013, 0.1928], ["Co", "3d", 0.8355, 0.1645, 0.6911]], "relaxed_in": "r²SCAN", "starting_structure": "a calculated one from the Alexandria database"}, "ground_state": {"method": "r²SCAN", "program": "dft", "energy_above_hull_meV_per_atom": 26, "magnetic_order": "ferromagnetic"}, "notes_on_the_results": {"notes": ["The plasma frequency is 2.99 eV in the ab plane and 2.74 along c, with a root mean square of 2.91.", "The resistivity times λ is 13.9 × 10⁻¹⁶ Ω m² in the ab plane and 15.1 along c, with a harmonic mean of 14.3.", "The mean plasma frequency is 2.40 eV for the majority spin and 1.64 eV for the minority spin, which add in squares. In these sums the two spins have 0.28 and 0.74 states per eV and atom, with root-mean-square velocities of 3.25 and 1.37 × 10⁵ m/s. With one relaxation time, the current's spin polarisation is 36%, in favour of the majority spin."]}, "run_times": {"this_property": ["r²SCAN single point with band energies, 6 runs (12 atoms, 600 k-points, spin-polarised): from 44 s (bands at 69 k-points) to 97 s (bands at 320 k-points) on 16 vCPUs (AMD EPYC), summing to 6.9 min.", "BoltzTraP2, band interpolation and Boltzmann transport, 3 runs (12 atoms, 21 bands): from 6 s (161 irreducible k-points) to 8 s (419 irreducible k-points) on 4 vCPUs (AMD EPYC), summing to 21 s.", "Together these used 1.9 vCPU-hours."]}}